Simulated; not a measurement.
{"conductor": "OsAl (CsCl type)", "grain_boundary": "asymmetric 40.5° boundary (5 -14 3)/(-5 -13 6) (Σ23)", "series": ["Asymmetric high-angle grain boundaries in OsAl (CsCl type)", "The asymmetric 40.5° boundary (5 -14 3)/(-5 -13 6) (Σ23) in cubic conductors"], "method_of_the_energies": "Plane-wave PAW DFT in our DFT code, at 0 K, without vibrations or spin–orbit coupling. The periodic cell has 306 atoms, and two boundaries about 15 Å apart, which an inversion makes alike. r²SCAN relaxed its atoms (to 0.015 eV/Å, on a coarser mesh, and without the program's test for saddles) and its third vector. The energies are single points on a mesh of 16 k-points in the whole zone, in a single layer along the normal, with a Gaussian smearing of 0.15 eV extrapolated to none, and with the search for lower electronic states on. Those in PBEsol and RPBE are on r²SCAN's structures, scaled evenly to each method's own bulk volume. The plane waves fade out smoothly around 540 eV in r²SCAN, 450 eV in PBEsol and 450 eV in RPBE. The boundary's energy is the excess over the perfect crystal, on the same k-points in the plane, so that much of their error cancels.", "method_of_the_resistance": "Landauer transmission at zero bias between two semi-infinite perfect crystals, from plane-wave PAW DFT in our DFT code, in r²SCAN, PBEsol, LAK (the meta-GGA of Lebeda, Aschebrock and Kümmel) and PBEsol+SOC (with spin–orbit coupling), all on one structure. The junction's potential comes from a slab of 458 atoms, with about 15 Å or more of each crystal, k-points that span 38 Å or more, a Gaussian smearing of 0.1 eV and no search for lower electronic states. Each crystal's potential comes from a bulk run of its own. The plane waves fade out smoothly around 540 eV in r²SCAN, 330 eV in PBEsol, 570 eV in LAK and 330 eV in PBEsol+SOC. The conductance per area, G, is averaged over the electrons' energies at 300 K, with the atoms at rest, and is summed over 42 inequivalent k-points in r²SCAN, on a fixed mesh of 10×8. With G₁ and G₂ the perfect crystals' ballistic conductances, the specific resistance is 1/G − (1/G₁ + 1/G₂)/2, a formula that takes the arriving electrons' directions to be randomised. 1 fΩ m² is 10⁻¹⁵ Ω m². The junction is one boundary of the periodic cell, cut midway to the next on each side, and not relaxed again. The program's second, refined self-consistent run was left out.", "structure_found_by": "Learned potentials only proposed the structures. 4 independent searches, and one more from their best, made 6,982 trials on the learned NEP89 and PET-MAD-XS, many with annealing, that varied the grains' slide and the boundary's number of atoms, and exchanged unlike atoms, at the crystal's own composition. The learned PET-MAD ranked the best, and another learned potential annealed the lowest again. r²SCAN relaxed 20 candidates, and this is the lowest that ended soundly, as the relaxation's mesh ranked them. No larger repeat was tried, and the search kept the boundary to a layer about 10 Å thick.", "tests": "These tests began from our usual meshes, which have a single layer of k-points along the normal. We tested one randomly drawn high-angle boundary in each of nine conductors, in r²SCAN. Grains about 1.7 times as thick changed the energy by at most 3%. Outside MoSi2, they changed the resistance by 4% in Cu and by under 2% in the rest. In six, 18 Å of each crystal in place of 11, and a finer sum over k-points, each changed the resistance by under 1%. MoSi2's changed by 7% with a longer slab and by 2% with a finer sum. Searches twice as long, from other seeds, changed the energy by at most 1.9% for eight boundaries in elemental metals and eight in compounds, but two of their resistances by 5 and 9%. For one boundary each in CoAl, RhAl, IrAl, NiSi and NiSi2, 22 Å of each crystal in place of 15 changed the resistance by at most 0.4%, though a crystal's potential had strayed by up to 0.5 eV. On 15 ordered grain boundaries in 11 conductors, 25 Å of each crystal in the slab changed the resistance by at most 0.5%. As a second code, SIESTA with TBtrans repeated 21 of our smaller general boundaries and faults in PBEsol, on the same structures and by the same formula. Of those, 9 had guests, and all were drawn at random. Our DFT code's whole resistance differed from SIESTA's by a median 0.9%, and by at most 19%.", "lab_check": "We found no usable measurement of the resistance of a boundary or fault in such a compound. On elemental metals' clean boundaries this method missed its lab check, as in earlier studies, since real polycrystals resisted up to several times as much. These energies haven't been compared with measurements.", "geometry": {"chosen": "At random, from the boundaries with unlike planes on the two sides that fit a small periodic cell, are turned by over 15° and lie over 10° from a symmetric one, leaving out those near Σ3 to Σ11. It stands for a general boundary, but isn't a draw from a real film's.", "lower grain": {"plane": "(5 -14 3)", "along_x": "[-1 -1 -3]"}, "upper grain": {"plane": "(-5 -13 6)", "along_x": "[-1 -1 -3]"}, "disorientation_deg": 40.5, "that_smallest_equivalent_rotation's_axis_from_the_boundary's_normal_deg": 90, "sigma": 23, "largest_strain_of_either_grain_in_the_plane_percent": 0.0, "r²SCAN_lattice_constants_A": [2.998, 2.998, 2.998]}, "doubts": ["Some of these results are doubtful; see the notes after them."], "energy_J_m2": {"r²SCAN": 1.63, "PBEsol": 1.6, "RPBE": 1.43}, "resistance": {"r²SCAN": {"specific_resistance_fOhm_m2": 1.44, "conductance_per_fOhm_m2": 0.4565, "perfect_crystal's_ballistic_conductance_per_fOhm_m2": {"lower grain": 1.32, "upper grain": 1.35}, "percent_of_channels_reflected": {"lower grain": 65.5, "upper grain": 66.2}, "percent_that_must_reflect_for_want_of_a_channel_at_the_same_wavevector_of_this_cell": {"lower grain": 2.0, "upper grain": 4.0}, "change_in_the_resistance_on_every_other_k_point_percent": -0.3}, "PBEsol": {"specific_resistance_fOhm_m2": 1.37, "conductance_per_fOhm_m2": 0.4735, "perfect_crystal's_ballistic_conductance_per_fOhm_m2": {"lower grain": 1.33, "upper grain": 1.37}, "percent_of_channels_reflected": {"lower grain": 64.5, "upper grain": 65.4}, "percent_that_must_reflect_for_want_of_a_channel_at_the_same_wavevector_of_this_cell": {"lower grain": 2.0, "upper grain": 4.0}, "change_in_the_resistance_on_every_other_k_point_percent": 0.0}, "LAK": {"specific_resistance_fOhm_m2": 1.51, "conductance_per_fOhm_m2": 0.4418, "perfect_crystal's_ballistic_conductance_per_fOhm_m2": {"lower grain": 1.31, "upper grain": 1.33}, "percent_of_channels_reflected": {"lower grain": 66.2, "upper grain": 66.8}, "percent_that_must_reflect_for_want_of_a_channel_at_the_same_wavevector_of_this_cell": {"lower grain": 2.0, "upper grain": 4.0}, "change_in_the_resistance_on_every_other_k_point_percent": -0.4}, "PBEsol+SOC": {"specific_resistance_fOhm_m2": 1.43, "conductance_per_fOhm_m2": 0.4455, "perfect_crystal's_ballistic_conductance_per_fOhm_m2": {"lower grain": 1.23, "upper grain": 1.24}, "percent_of_channels_reflected": {"lower grain": 63.7, "upper grain": 64.0}, "percent_that_must_reflect_for_want_of_a_channel_at_the_same_wavevector_of_this_cell": {"lower grain": 2.0, "upper grain": 3.0}, "change_in_the_resistance_on_every_other_k_point_percent": 0.3}}, "its_range_across_methods_as_percent_of_their_mean": 9.3, "resistivity_that_one_such_boundary_across_a_line_every_10_nm_would_add_uOhm_cm": {"r²SCAN": 14.4, "PBEsol": 13.7, "LAK": 15.1, "PBEsol+SOC": 14.3}, "resistance_over_that_of_a_wall_that_scatters_every_electron_at_random": {"r²SCAN": 1.9, "PBEsol": 1.9, "LAK": 2.0, "PBEsol+SOC": 1.8}, "copper_by_the_same_methods": {"of": "the same boundary", "specific_resistance_fOhm_m2": {"r²SCAN": 0.198, "PBEsol": 0.197, "LAK": 0.201}, "this_one's_over_that": {"r²SCAN": 7.3, "PBEsol": 7.0, "LAK": 7.5}}, "another_form_of_this_boundary": {"about": "In r²SCAN, the highest form on which one of the searches ended, as the relaxation's mesh ranked them.", "energy_J_m2": 1.66, "specific_resistance_fOhm_m2": 1.22}, "the_boundary": {"about": "In r²SCAN, against the perfect crystal with as many atoms. An atom is disturbed if its dozen or so nearest neighbours lie, as a root mean square, over 0.26 Å from their places on either side, where one of the wrong element counts as missing.", "repeat's_area_A2": 136.3, "excess_volume_A3_per_A2": 0.34, "disturbed_atoms_per_nm2": 41.1, "thickness_of_their_layer_A": 6.3, "change_in_pairs_within_2.8_A_per_nm2": {"Al–Al": 11.7, "Al–Os": -39.6, "Os–Os": 16.1}, "shortest_distances_A": {"Al–Al": {"here": 2.41, "in_the_bulk": 3.0}, "Al–Os": {"here": 2.37, "in_the_bulk": 2.6}, "Os–Os": {"here": 2.39, "in_the_bulk": 3.0}}, "roomiest_hole's_distance_to_its_atoms_A": {"here": 2.11, "in_the_bulk": 1.68}}, "structure": {"repeat_in_the_plane_A": [[9.9418, 0.0, 0.0], [0.9038, 13.7068, 0.0]], "lower_crystal": {"fills_the_heights_below_A": 0.0, "vectors_A": [[9.9418, 0.0, 0.0], [0.9038, 13.7068, 0.0], [-4.519, -4.9464, 0.1977]], "atoms_A": [["Al", 9.49, 1.341, 0.494], ["Os", 7.23, 2.473, -0.099]]}, "atoms_between_A": [["Os", 3.612, 11.232, 0.097], ["Al", 8.582, 11.219, 0.105], ["Al", 4.056, 6.295, 0.3], ["Os", 9.045, 6.287, 0.3], ["Os", 4.516, 1.349, 0.488], ["Al", 9.495, 1.341, 0.496], ["Os", 0.91, 10.09, 0.686], ["Al", 5.858, 10.09, 0.713], ["Al", 1.374, 5.165, 0.892], ["Os", 6.313, 5.166, 0.903], ["Os", 1.829, 0.205, 1.068], ["Al", 6.768, 0.205, 1.104], ["Al", 3.175, 8.96, 1.268], ["Os", 8.123, 8.962, 1.293], ["Os", 3.631, 4.031, 1.467], ["Al", 8.586, 4.031, 1.49], ["Al", 4.997, 12.764, 1.661], ["Os", 9.949, 12.771, 1.665], ["Al", 10.385, 7.845, 1.896], ["Os", 5.407, 7.825, 1.903], ["Os", 0.914, 2.896, 2.053], ["Al", 5.885, 2.88, 2.066], ["Al", 2.268, 11.647, 2.262], ["Os", 7.234, 11.631, 2.267], ["Al", 7.675, 6.707, 2.482], ["Os", 2.7, 6.732, 2.509], ["Os", 8.147, 1.75, 2.655], ["Al", 3.172, 1.771, 2.662], ["Al", 9.504, 10.502, 2.857], ["Os", 4.492, 10.498, 2.894], ["Os", 9.959, 5.596, 3.057], ["Al", 4.94, 5.585, 3.104], ["Al", 0.484, 0.616, 3.214], ["Os", 5.415, 0.627, 3.264], ["Os", 1.832, 9.382, 3.452], ["Al", 6.752, 9.371, 3.478], ["Al", 2.266, 4.453, 3.637], ["Os", 7.213, 4.438, 3.647], ["Os", 3.671, 13.189, 3.801], ["Al", 8.613, 13.175, 3.813], ["Os", 9.008, 8.263, 4.075], ["Al", 4.025, 8.264, 4.153], ["Al", 9.496, 3.317, 4.193], ["Os", 4.537, 3.307, 4.242], ["Os", 0.928, 12.048, 4.424], ["Al", 5.87, 12.03, 4.432], ["Os", 6.297, 7.126, 4.681], ["Al", 1.314, 7.189, 4.758], ["Os", 1.804, 2.212, 4.806], ["Al", 6.788, 2.199, 4.818], ["Os", 8.144, 10.886, 5.021], ["Al", 3.152, 10.917, 5.129], ["Al", 8.532, 6.025, 5.154], ["Os", 3.514, 6.0, 5.302], ["Os", 9.1, 1.041, 5.386], ["Al", 4.059, 1.122, 5.5], ["Al", 10.433, 9.779, 5.542], ["Os", 5.41, 9.809, 5.708], ["Al", 2.332, 13.631, 5.816], ["Al", 5.772, 4.893, 5.821], ["Os", 0.809, 4.888, 5.85], ["Os", 7.226, 13.634, 5.932], ["Al", 3.158, 3.702, 6.287], ["Os", 8.145, 3.829, 6.364], ["Al", 7.572, 8.672, 6.385], ["Al", 9.44, 12.48, 6.498], ["Os", 2.578, 8.743, 6.617], ["Os", 4.496, 12.569, 6.652], ["Al", 4.87, 7.521, 6.704], ["Os", 9.682, 7.446, 6.945], ["Al", 0.45, 2.621, 6.953], ["Al", 6.808, 11.472, 7.058], ["Os", 5.527, 2.752, 7.194], ["Os", 1.691, 11.525, 7.276], ["Al", 7.719, 1.34, 7.36], ["Os", 7.247, 6.167, 7.475], ["Al", 2.201, 6.248, 7.48], ["Os", 2.595, 1.33, 7.754], ["Os", 9.533, 9.952, 7.89], ["Al", 4.456, 10.374, 7.911], ["Al", 5.235, 0.345, 8.071], ["Os", 0.344, 0.156, 8.124], ["Os", 9.549, 5.178, 8.263], ["Os", 4.543, 5.614, 8.426], ["Os", 7.834, 3.355, 8.805], ["Al", 3.121, 3.561, 8.823], ["Os", 7.107, 10.047, 9.005], ["Al", 5.899, 7.836, 9.093], ["Al", 0.807, 7.804, 9.102], ["Al", 2.216, 9.972, 9.124], ["Os", 3.403, 12.473, 9.16], ["Al", 8.379, 12.323, 9.311], ["Os", 8.705, 1.035, 9.681], ["Os", 8.338, 7.287, 9.701], ["Al", 0.421, 3.043, 9.772], ["Os", 5.349, 2.936, 9.801], ["Os", 1.672, 5.333, 9.885], ["Al", 3.787, 0.877, 9.925], ["Al", 6.606, 5.263, 9.969], ["Al", 3.241, 7.367, 10.045], ["Os", 0.795, 11.858, 10.176], ["Os", 4.451, 9.653, 10.297], ["Al", 5.736, 11.895, 10.338], ["Al", 9.316, 9.68, 10.404], ["Os", 6.165, 0.381, 10.657], ["Al", 1.214, 0.352, 10.757], ["Os", 8.918, 4.778, 10.984], ["Os", 2.565, 2.617, 11.043], ["Al", 3.992, 4.781, 11.064], ["Al", 7.449, 2.619, 11.219], ["Os", 5.325, 6.951, 11.331], ["Os", 1.683, 9.08, 11.377], ["Al", 6.714, 9.134, 11.445], ["Al", 10.251, 6.901, 11.479], ["Al", 2.955, 11.337, 11.608], ["Os", 7.947, 11.377, 11.637], ["Al", 9.348, 13.498, 11.927], ["Os", 4.338, 13.482, 11.995], ["Os", 9.796, 2.045, 12.075], ["Al", 4.84, 2.03, 12.218], ["Al", 1.157, 4.314, 12.334], ["Os", 6.15, 4.328, 12.376], ["Al", 7.61, 6.486, 12.409], ["Os", 2.608, 6.469, 12.452], ["Os", 8.906, 8.682, 12.675], ["Al", 3.913, 8.683, 12.679], ["Al", 10.257, 10.892, 12.749], ["Os", 5.263, 10.904, 12.803], ["Al", 6.641, 13.08, 13.063], ["Os", 1.656, 13.051, 13.07], ["Al", 2.092, 1.541, 13.368], ["Os", 7.084, 1.546, 13.414], ["Al", 8.46, 3.779, 13.463], ["Os", 3.456, 3.777, 13.484], ["Al", 4.789, 6.005, 13.733], ["Os", 9.769, 5.972, 13.733], ["Os", 6.196, 8.185, 13.817], ["Al", 1.229, 8.176, 13.841], ["Al", 7.511, 10.412, 14.018], ["Os", 2.537, 10.399, 14.037], ["Os", 8.889, 12.594, 14.252], ["Al", 3.891, 12.576, 14.324], ["Al", 9.382, 1.07, 14.481], ["Os", 4.376, 1.058, 14.519], ["Os", 0.744, 3.302, 14.69], ["Al", 5.689, 3.302, 14.721], ["Al", 2.127, 5.527, 14.822], ["Os", 7.096, 5.506, 14.824], ["Al", 8.428, 7.731, 15.065], ["Os", 3.466, 7.743, 15.074], ["Al", 4.828, 9.948, 15.159], ["Os", 9.797, 9.934, 15.184], ["Al", 1.205, 12.123, 15.457], ["Os", 6.176, 12.123, 15.457]], "upper_crystal": {"fills_the_heights_above_A": 15.556, "vectors_A": [[-9.9418, 0.0, 0.0], [-0.9038, -13.7068, 0.0], [-3.6152, 2.205, 0.1977]], "atoms_A": [["Al", 0.301, -1.584, 15.457], ["Os", -1.958, -1.108, 14.271]]}}, "notes_on_the_results": {"doubts": ["Fewer than two of the independent searches ended on a form that r²SCAN puts within 0.03 J/m² of this one, so a lower one may well exist.", "In r²SCAN another form, within 0.03 J/m² of this one, resists 16% less."]}, "run_times": ["r²SCAN relaxation of the bulk, in our DFT code (2 atoms): 8 s on one H100.", "search for the boundary's low forms, on the learned potentials NEP89, PET-MAD-XS and PET-MAD, 5 runs: 7,606 to 7,658 s each on 32 vCPUs (AMD EPYC).", "anneals by molecular dynamics, and relaxations with a learned potential, and not DFT, 3 runs (306 to 310 atoms): 651 to 737 s each on one shared H100.", "r²SCAN relaxation of a form of the boundary, in our DFT code, 20 runs (302 to 326 atoms): 18 to 37 s each on one H100.", "r²SCAN single points of the grains' perfect crystals, in our DFT code, 2 runs (2 atoms): 7 to 13 s each on one H100.", "r²SCAN single point of the bicrystal, in our DFT code, 2 runs (306 atoms): 125 to 133 s each on one H100.", "PBEsol relaxation of the bulk, in our DFT code (2 atoms): 8 s on 16 vCPUs (Intel Xeon).", "PBEsol single point of the bicrystal, in our DFT code (306 atoms): 58 s on one H100.", "PBEsol single points of the grains' perfect crystals, in our DFT code (2 atoms): 19 s on one H100.", "RPBE relaxation of the bulk, in our DFT code (2 atoms): 9 s on 16 vCPUs (Intel Xeon).", "RPBE single point of the bicrystal, in our DFT code (306 atoms): 60 s on one H100.", "RPBE single points of the grains' perfect crystals, in our DFT code (2 atoms): 15 s on one H100.", "r²SCAN transmission in our DFT code, 2 runs (458 atoms): 726 to 777 s each on one H100.", "PBEsol transmission in our DFT code (458 atoms): 234 s on one H100.", "LAK transmission in our DFT code (458 atoms): 826 s on one H100.", "PBEsol+SOC transmission in our DFT code (458 atoms): 2,355 s on one H100."]}